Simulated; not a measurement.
{"formula": "Mn5Sb4", "space_group": "P-6m2", "property": "electric field gradients and quadrupole couplings", "method": {"name": "r²SCAN", "program": "dft", "known_error": "In our tests on 74 crystals, none a known magnet or with a U, 83 quadrupole couplings lay typically 10% from the measured ones, but small ones can be far off, and in four salts with nearly degenerate d orbitals Fe's Mössbauer splittings were mostly 1.6 to 3 times too large."}, "notes": ["Spin–orbit coupling is left out, which can move the gradients at and beside Sb. In our tests it moved some heavy elements' by next to nothing, and Bi's in Bi₂Se₃ by over half.", "The gradients are those of the magnetic state, whose order, uneven filling of the orbitals or slight distortion can give a site a gradient or an asymmetry that the structure's symmetry forbids. An NQR line leaves out the hyperfine field of that order, which would split it.", "The remaining notes are on the crystal's structure and ground state.", "r²SCAN can give a metal moments that are too large, or that the real one lacks, and can choose the wrong order.", "r²SCAN's large moments on Mn made several metals' volumes over 5% too large in our tests."], "caution": "Some of these results are doubtful; see the notes after them.", "structure": {"cell": {"a": 4.369, "c": 11.258}, "sites": [["Mn", "1a", 0, 0, 0], ["Mn", "2h", "1/3", "2/3", 0.1193], ["Mn", "2h", "1/3", "2/3", 0.3734], ["Sb", "1e", "2/3", "1/3", 0], ["Sb", "1f", "2/3", "1/3", 0.5], ["Sb", "2g", 0, 0, 0.2483]], "relaxed_in": "r²SCAN", "starting_structure": "a calculated one from the Alexandria database"}, "values": {"sites": null}, "ground_state": {"method": "r²SCAN", "program": "dft", "energy_above_hull_meV_per_atom": 102, "magnetic_order": "ferromagnetic", "kind_of_order_is_decided_in_this_method": false}, "notes_on_the_results": {"notes": ["The gradients are for atoms at rest. Vzz is the tensor's principal value of largest size, in 10²¹ V/m², and η its asymmetry. C_Q is the size of eQVzz/h, for ¹²¹Sb, which has spin 5/2 and Q = −543 mb (Stone, IAEA, INDC(NDS)-0833, 2021). A site's number counts its element's sites in the structure's order. None is given as a value, since a gradient at Sb didn't settle.", "At Sb1, Vzz = +15.7 along c and η = 0, so ¹²¹Sb has C_Q = 206 MHz and its highest NQR line at 61.9 MHz.", "The gradient at Sb2 didn't settle, since its Vzz of about +0.17 changes by 0.16 on a coarser mesh of k-points.", "At Sb3, Vzz = +2.62 along c (towards a neighbouring Mn) and η = 0, so ¹²¹Sb has C_Q = 34.4 MHz and its highest NQR line at 10.3 MHz.", "By Löwdin's projections, Sb1's p orbital along the axis of Vzz holds 1.22 electrons, and the two across it 1.32 each on average; Sb3's p orbital along the axis of Vzz holds 1.25 electrons, and the two across it 1.30 each on average. These counts move charge from anions to cations, so they compare only between sites with like neighbours, and to about 0.03 electron. In our tests an imbalance of under 0.2 electron followed the gradient poorly.", "Vzz at other sites: Mn1 +7.45, Mn2 −1.59, Mn3 −2.91.", "At another element's site that isn't called unsure, a coarser mesh of k-points may change the gradient by up to a quarter, or by 0.04 × 10²¹ V/m² where it is small.", "The remaining notes are on the crystal's structure and ground state.", "Another structure of this formula, one built by analogy with a form of V₅Sb₄, in space group I4/m, lies 30 meV per atom below the crystal.", "The magnetic order is undecided, since the lowest states are too close to rank with confidence."]}, "run_times": {"this_property": ["r²SCAN single point with electric field gradients, 2 runs (9 atoms, spin-polarised): 62 s (1,350 k-points) and 3.8 min (2,888 k-points) on 16 vCPUs.", "r²SCAN single point (9 atoms, 864 k-points, spin-polarised): 75 s on 16 vCPUs (Intel Xeon).", "Together these used 97 vCPU-minutes."]}}